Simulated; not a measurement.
{"formula": "Gd2V2O7", "space_group": "P-1", "property": "band gap and magnetic moments under pressure", "method": {"name": "r²SCAN+U (U = 1 eV on V), from cells of slightly less and more volume with the shape and atoms relaxed, at 0 K", "program": "dft", "known_error": "In our tests of r²SCAN on nine mostly stiff crystals without moments, the gap's dE/d ln V was on average 1.0 eV from the measured one and its dE/dP 7 meV per GPa, though a soft crystal's error per GPa can be many times that, and those tests say nothing of a magnet's slopes."}, "notes": ["The remaining notes are on the crystal's structure and ground state.", "In our tests on oxides, the gap in r²SCAN with a U missed measured ones by 0.5 eV on average, and was about as often too wide as too narrow.", "r²SCAN+U can choose the wrong magnetic order, or give one to a crystal that really has none."], "caution": "Some of these results are doubtful; see the notes after them.", "values": {"gap_slope_with_pressure_meV_per_GPa": null, "gap_slope_with_log_volume_eV": null, "least_direct_gap_slope_with_log_volume_eV": null, "log_moment_slope_with_log_volume": null, "hydrostatic_bulk_modulus_GPa": null}, "structure": {"cell": {"a": 6.733, "b": 6.869, "c": 6.933, "alpha": 87.02, "beta": 63.43, "gamma": 85.34}, "sites": [["Gd", "2i", 0.2224, 0.4093, 0.2227], ["Gd", "2i", 0.2437, 0.8452, 0.828], ["V", "2i", 0.2242, 0.9274, 0.3469], ["V", "2i", 0.3111, 0.3368, 0.7076], ["O", "2i", 0.0195, 0.8854, 0.6382], ["O", "2i", 0.1408, 0.1819, 0.9313], ["O", "2i", 0.1528, 0.4633, 0.5912], ["O", "2i", 0.2327, 0.7594, 0.1743], ["O", "2i", 0.3791, 0.5154, 0.8524], ["O", "2i", 0.403, 0.1312, 0.236], ["O", "2i", 0.4451, 0.8099, 0.445]], "relaxed_in": "r²SCAN+U (U = 1 eV on V)", "starting_structure": "a calculated one from the Alexandria database"}, "ground_state": {"method": "r²SCAN+U", "program": "dft", "energy_above_hull_meV_per_atom": 80, "band_gap_eV": 1.11, "magnetic_order": "ferrimagnetic", "kind_of_order_is_decided_in_this_method": false}, "notes_on_the_results": {"notes": ["The atoms move on by up to 0.24 Å once they are relaxed more tightly, even with no strain, so the numbers that follow may be far off, and don't count as results. With 2% less and more volume (steps of 0.02 in ln V), and the shape and atoms relaxed, in the same magnetic order, the pressure changes by +1.64 and −2.49 GPa, which is a bulk modulus of 103 GPa. Each 1% of volume changes a by 0.38%, b by 0.48% and c by 0.40%, and the angles too. The r²SCAN+U gap changes by +81 meV when squeezed and by −24 meV when stretched. Those make no single slope. The squeezed side alone gives a dE/d ln V of −4.04 eV and the stretched side −1.21, and neither counts as a result. The least direct gap changes by +94 meV when squeezed and by −3 meV when stretched. Those make no single slope. The squeezed side alone gives a dE/d ln V of −4.72 eV and the stretched side −0.17, and neither counts as a result. The integral of the spin density's size, which is 1.49 μB per atom, changes by −0.01% when squeezed and by +0.04% when stretched, so d ln m/d ln V is 0.01. The net moment doesn't change.", "Its elastic constants didn't settle whether the structure is mechanically stable, and these results are for it with its symmetry kept.", "The remaining notes are on the crystal's structure and ground state.", "Another structure of this formula, one from the Materials Project in space group Fd-3m, lies 18 meV per atom below the crystal.", "The magnetic order is undecided, since the lowest states are too close to rank with confidence.", "The gap depends on the order: in r²SCAN+U and on the same k-points, another state, with opposed spins and no net moment, has a gap that is 0.12 eV wider."]}, "run_times": {"this_property": ["r²SCAN+U relaxation in a fixed cell, 11 runs (22 atoms, 180 k-points, spin-polarised): from 6.6 min (7 steps) to 12 min (10 steps) on 16 vCPUs (AMD EPYC), summing to 1.8 h.", "r²SCAN+U single point with band energies, 3 runs (22 atoms, 180 k-points, spin-polarised): from 1.9 min (bands at 70 k-points) to 2.5 min (bands at 69 k-points) on 16 vCPUs (AMD EPYC), summing to 6.7 min.", "Together these used 31 vCPU-hours."]}}